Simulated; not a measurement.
{"film": "Co", "face": "Co(0001)", "precursor": "CoCp2", "co_reactants": ["CH3OH"], "abbreviations": {"CpH": "cyclopentadiene, C5H6", "Cp": "cyclopentadienyl, C5H5"}, "about": "A calculated cycle of thermal atomic layer deposition (ALD), in growth on one face of the film itself, so it says nothing of nucleation on another material. Its values are calculated, and use a measurement only where they say so. The precursor and the process may never have been tried, and volatility wasn't calculated. * marks an adsorbed species, (g) a gas and (s) a solid. Formulas show which atoms are joined, and no multiple bonds.", "caveat": "In rev-vdW-DF2's tests of this slab with Cl, CO and an adatom, a finer k-mesh than the energies' moved an energy of adsorption by up to 0.02 eV (1.2%), a wider cell (where the site was the same) by 0.01 eV (0.7%), and more held layers by 0.02 eV (0.9%), where the percentages are of those energies' mean size. r²SCAN+rVV10 makes the clean slab a stronger magnet than rev-vdW-DF2 does (1.80 μB an atom against 1.67), and can stand apart on it: counted from CH₄ and H₂, it puts a C atom 0.67 eV higher, against at most 0.13 on the pure metals without spin.", "series": ["Thermal ALD on Co(0001) with CH3OH, in which the metal's precursor changes", "Thermal ALD on Co(0001) from CoCp2, in which the co-reactant changes", "Thermal ALD from CoCp2 and CH3OH, in which the film or its face changes"], "conditions": "CoCp2 at 10 Pa for 2 s, then CH3OH at 100 Pa for 10 s, each followed by 5 s in vacuum.", "method": {"slab": "The slab was cut from the crystal at rev-vdW-DF2's lattice (a = 2.478, c = 4.003 Å), and is 6.0 Å thick, with its lowest 50% of atoms held. It's a magnet in rev-vdW-DF2, with up to 1.7 μB on an atom, and the learned potentials that proposed its structures take no spin.", "dft": "Plane-wave PAW DFT in our DFT code. Each adsorbed fragment and each step was calculated alone on a slab about 11 to 14 Å wide. Learned potentials proposed poses and paths, and rev-vdW-DF2 gave the structures and the adsorbates' harmonic vibrations. r²SCAN+rVV10, optB88-vdW and RPBE are single points on those. optB88-vdW is close kin to rev-vdW-DF2, so their agreement shows little. RPBE has no dispersion, and can leave a molecule unbound on those structures, which acts as a false barrier to its landing, so its kinetics means little for bulky precursors.", "network": "The steps were listed by rule: the loss of each ligand, the scissions of small fragments, chosen transfers of H and of ligands, and the ways to volatile products. A step outside that list may be faster. A metal complex or silane that any of our cycles doses is taken only in the pose in which it lands, even where a step makes it on the face. Some have a form that is lower by 0.2 to about 2 eV, so such a step can be far too slow. A larger ligand breaks down only by the one or two routes that a rough search with the learned potential PET-MAD found easiest, and takes H in one order. That choice matters: for one Ru precursor, adding other cycles' carbon fragments cut the growth 7 to 600 times, and the precursor's own deposition thousands of times.", "rates": "Harmonic transition-state theory, on the adsorbates' own modes less a saddle's lowest, with those under 50 cm⁻¹ raised to that, and ideal gases with their full entropy. There's no tunnelling, and equivalent paths count once. Diffusion and a molecule's landing in its adsorbed state are assumed to have no barrier. An atom joins or leaves a solid, with no barrier, as a bare adatom. On a flat face a lone one usually lies well above the solid, so the last ligand may leave more easily at a real step or island. A metal atom can also do so with one of the face's O, as at a kink, and in a further run with one halogen. Either can give etching, which may or may not be real. Where DFT's layers of a compound film's own elements, or of Al or Zn, gather into islands, atoms also pass straight between those and the solids, which can speed etching as well as growth, though a step's values are a lone adatom's. Other atoms first have to leave theirs.", "simulation": "Our own mean-field rate equations, with 15 sites a nm² and nothing fitted to measurements, ran from the clean face for up to 100 cycles. Residues can go on building up for thousands, so even a growth that isn't marked as still changing may later fall, or stop. By-products never return, one with a metal, Si or B but no C or H leaves no faster than its vapour pressure in that functional allows (where it isn't also a reactant, and the calculated solids and 100 Pa of O2 can make it up; RPBE's is often many powers of ten above the others', and can give false etching), and the face keeps its structure. In a cycle, residues stay on top and block the face, and a solid that their chemical potentials favour is only noted. The precursor was also run by itself, on the steps that all its cycles on this face share, and once more with its metal's carbides, nitrides, oxides and phosphides free to grow and one atomic layer of the film within reach. Any carbon of its own can also become graphite, with no barrier, in a third such run, and in no other. In those three its own O, and its N except on a nitride, are crowded as its other fragments are. No other solid has a surface of its own, so the model can miss the growth of an oxide that ends a real window. The cycles ended sooner only where they repeated exactly, or were very slow to integrate. Any others are marked as still changing if their deposit varied by over 5% plus 0.005 atoms a nm² in the last 30, unless they swing. A swing's mean can depend on the time steps. Bare foreign adatoms that are under 1e-20 a site name no solid, unless the face also holds islands of them, or bare carbon chains.", "crowding": "A fragment's binding weakens as in DFT's layers of it, or of one with the same two or more atoms other than H, and steeply beyond the densest, which a small cell can make too sharp for a large ligand. Any other, and NH3, is raised by the layer's spreading pressure times its van der Waals footprint, and if it's volatile by at most its binding. Any attraction in DFT's layers is left out, unless single atoms gather into islands. A gas with a calculated vapour pressure counts as volatile above 1e-4 Pa, a sharp switch that can itself start or stop the growth. Only this cycle's own layers lend their curves, so another cycle on this face may crowd the same fragment differently. A molecule that may lie on top of the layer takes almost no room, so one that evaporates slowly can pile up past a layer. A metal complex's saddle is raised as its reactants are, and any other by the mean of its two sides. There are no hydrogen bonds between unlike species, so NH3 and H2O are hindered too much. In 5678 of our rev-vdW-DF2 calculations of a fragment or a saddle in a layer of another, made after this rule was chosen, the mean rise was 0.52 eV, and 0.80 eV by this rule, whose mean error was 0.50 eV (77% of the rises' mean size). 40% of those layers were of O, CO, Cl or F, and 75% on pure metals. A full layer can jam, since a step's products need their whole size in it, which can give a false lack of growth. Growth can be very sensitive to those sizes: making one residue 7% smaller cut one cycle's a hundredfold, and giving fragments that differ only in H their own sizes, in place of one, moved some onsets by over 200 K, in several functionals alike. The model also assumes that H crowds only H, that bare metal atoms crowd only each other, that a co-reactant's own O, N, halogen, Si, B, Al or Zn species crowd only each other (but for O beside a halide or oxide precursor), and that all the rest crowd each other. In DFT's layers those groups do crowd each other. The assumption stands in for a real layer's defects and for reactions on top of it, so the groups' amounts can add up to more than a real face holds. One further run has a single group. Where a layer was calculated in two cells, and its lone fragment binds more strongly in the wider one than in the narrower, that gain is left out, as is any smaller repulsion."}, "checks_against_measurements": ["This model missed our pass mark against published processes (70% of each outcome right, and temperatures within 50 K, better than guessing their median and 75% in order). So did an earlier version, whose cases guided its changes. It ran at its own doses, on flat faces, and is fitted to no case, but wasn't built blind to any. Growth counted, self-limited or not, at any temperature that the paper tried, unless one foreign solid stayed favoured. The figures are rev-vdW-DF2's. Its new cases are too few for a pass. Of 6 processes that grew the metal, it grew it in 3, but all of those are just old cases with one more dose. In 6 that grew an oxide or a nitride, it grew no metal, but nothing else either. For 7 precursors, its temperatures of decomposition were a mean 219 K from the published ones (42% of the absolute temperature; +162 K with its sign), or 120 K (23%; +40 K) if their carbon can become graphite, against 85 K for guessing their median. Many of the published ones are only upper bounds, and one is disputed. On the old cases, which are no test of the changes, it grew the metal in 19 of the 24 that did (RPBE in 4, and rev-vdW-DF2 in 2 if every adsorbate crowds every other), and wrongly in 3 of the 11 that didn't. It was off by 78 K (16%; +58 K) in 18 lowest reported temperatures of growth, against 47 K for guessing, and by 267 K (50%; +255 K) in 8 of decomposition, or 126 K (24%; +37 K) with graphite, against 86 K. Temperatures outside 50 to 650 °C count as those ends, and without graphite 9 of the 15 precursors didn't decompose below 650 °C. Most of the processes that grew the metal burn the ligands of Ru, Rh or Ir, and none confirms the model's growth from a chloride, or of a silicide or an aluminide.", "The model also missed our pass mark on published processes for Co, Cu, Ni, Pt, W and four nitrides, with no silicide or aluminide among them. They were listed beforehand, but the model was then changed after runs on closely related cycles, and a few weren't calculated. In rev-vdW-DF2 it grew the metal in 13 of 15 that did (7 if every adsorbate crowds every other, and 4 in RPBE), though two of those were only a Cu precursor's own decomposition. The count stayed at 13 until more of nitrogen's steps were added, which made it 14, but that came after these results had been seen, so the gain is no test. It grew the metal in just 2 of 12 more that had been set aside as poorer tests. It grew a conducting nitride in 2 of 10 that did, and only from 450 °C. Of 28 that gave an oxide, another nitride or nothing, it wrongly grew the conductor in 11 (4 with that crowding), and nothing in 14. With O₂ or O₃ as the only co-reactant, all 12 processes of Co, Cu, Ni and W really gave oxides, but it gave the metal in 7. It was off by a mean 122 K (23% of the absolute temperature; +89 K with its sign) in 11 lowest reported temperatures of growth, most of all on the nitrides, against 79 K for guessing their median. In 11 temperatures of decomposition, many only bounds and none on Cu or Ni, it was off by 264 K (51%; +264 K), or 135 K (26%; +84 K) with graphite, against 66 K. Those figures count as 650 °C the 2 that didn't grow below that, and the 7 that didn't decompose (1 with graphite).", "Against the tabulated enthalpies of 26 whole reactions of 12 precursors (halides, carbonyls and RuO₄), for each molecule of precursor, the mean absolute error was 1.57 eV (47% of the mean size) in rev-vdW-DF2, 1.59 (47%) in r²SCAN+rVV10, 1.94 (57%) in optB88-vdW and 1.76 (52%) in RPBE. Every one was too far uphill in every method, so the methods' spread doesn't show this error. VASP repeated three of them in all but RPBE, and was a further 0.05 to 0.36 eV uphill (2% to 13% of the error). In rev-vdW-DF2, 93 differences between them of over 0.3 eV (5.1 on average) were 15% off, and 95% had the right sign. So rev-vdW-DF2 missed our pass mark (0.5 eV and 15%). For 3 that burn two precursors' ligands, the mean absolute error was 5.53 eV (8.9% of the mean size) in rev-vdW-DF2, 4.46 (7.1%) in r²SCAN+rVV10, 5.67 (9.1%) in optB88-vdW and 4.88 (7.8%) in RPBE. So rev-vdW-DF2 missed our pass mark (the same).", "Against 15 barriers of small molecules on Ru, Rh, Ir and NiAl, derived from measurements (three are those of functionals that match molecular beams, one of them RPBE), the mean absolute error was 0.41 eV (46% of the mean size) in rev-vdW-DF2, 0.50 (55%) in r²SCAN+rVV10, 0.35 (39%) in optB88-vdW and 0.16 (18%) in RPBE. On average rev-vdW-DF2 put the 7 from the gas 0.56 eV (77%) too low, the 5 splittings on the surface 0.29 eV (31%) too low and the 3 recombinations 0.28 eV (22%) too high. In rev-vdW-DF2, 29 differences between them of over 0.2 eV (0.87 on average) were 58% off, and 86% had the right sign. So rev-vdW-DF2 missed our pass mark (0.2 eV and 25%, with differences under 50% off and 85% right in sign). RPBE met it. Trends between faces are barely tested. No measured case had a halogen, a precursor or a large ligand, or was on Mo or a silicide.", "Against 9 binding energies of H, O and small molecules on Ru, Rh and Ir, derived from measurements, the mean absolute error was 0.33 eV (29% of the mean size) in rev-vdW-DF2, 0.49 (43%) in r²SCAN+rVV10, 0.33 (29%) in optB88-vdW and 0.29 (25%) in RPBE. In rev-vdW-DF2, all of them were too strong. RPBE's error is mostly that of NH₃ and two alkanes, which it binds too weakly or not at all. In rev-vdW-DF2, 7 differences between them of over 0.2 eV (0.61 on average) were 25% off, and 100% had the right sign. So rev-vdW-DF2 missed our pass mark (0.2 eV and 25%, with differences under 50% off and 85% right in sign). Trends between faces are barely tested. No measured case had a halogen, a precursor or a large ligand, or was on Mo or a compound."], "this_network": {"fragments": 67, "steps": {"with a saddle": 89, "with no saddle on their lowest proposed path": 2, "with an estimated top": 3}, "layers": 12}, "how_steps_are_given": "Each functional's list is the reaction energy and the barrier (electronic, in eV), and log10 of the rate constant per second at 200, 300 and 400 °C. All are for the bare face, and count from reactants that lie apart, so crowding changes them. A rate is the constant times each reactant's coverage, and a landing's is for one site at its dose's pressure. The bonds and the prefactor are rev-vdW-DF2's, and the prefactor goes with the electronic barrier at 300 °C. The lists of fastest steps rank only scissions, chosen transfers and desorption, and not additions or most other reverse steps, which may be faster.", "cycle": {"simulation": "rev-vdW-DF2's at 400 °C", "outcome": "no growth of Co, with solid C favoured", "route": "A closed route for one unit of film, which doesn't run at any useful rate. It's pieced together from the commonest steps in any of that simulation's cycles, with a preference for taking up a co-reactant and for ordinary by-products.", "net": {"reaction": "CoCp2(g) + CH3OH(g) → Co(s) + 2 CpH(g) + HCHO(g)", "electronic energy, and free energy at 200, 300 and 400 °C with each gas at 1 bar, in eV": {"rev-vdW-DF2": [0.79, -0.05, -0.2, -0.35], "r²SCAN+rVV10": [1.06, 0.22, 0.07, -0.08], "optB88-vdW": [0.71, -0.13, -0.28, -0.42], "RPBE": [0.52, -0.32, -0.47, -0.61]}, "agreement": "The functionals disagree on the sign at 300 °C, where they differ by up to 0.54 eV, or 212% of its mean size.", "by_other_methods": {"about": "Enthalpy at 298 K, partly from measurement. The gases and the solid's free atoms are in each method, in Gaussians, with rev-vdW-DF2's vibrations. The atoms condense by their elements' measured enthalpies of sublimation (CRC Handbook, 2000), and a compound forms from its elements in rev-vdW-DF2. It has no spin–orbit coupling, whose lowering of a heavy atom would put deposition further downhill. No rate or simulation uses it. Against the tabulated enthalpies of 12 reductions of gaseous halides and oxides by H₂, the mean absolute error was 0.46 eV (20% of the mean size) in ωB97M-V, 0.55 (23%) in ωB97M(2) and 0.35 (15%) in CCSD(T). So ωB97M-V missed our pass mark (0.5 eV and 15%). On the 26 reactions by which the slabs' methods were checked, the mean absolute error was 0.72 eV (21% of the mean size) in ωB97M-V, 0.85 (25%) in ωB97M(2) and 0.32 (9.4%) in CCSD(T). On the 3 that burn ligands, the mean absolute error was 1.68 eV (2.7% of the mean size) in ωB97M-V, 1.68 (2.7%) in ωB97M(2) and 0.32 (2.1%) in CCSD(T) (on the 1 that gave a value). No scored case had Rh or Ir. The double hybrid ωB97M(2) can break down on Ni and Co complexes: it gives 4.0 eV for Ni(CO)4 → Ni + 4 CO, over twice CCSD(T)'s 1.9. No scored case had Co.", "enthalpy_at_25_°C_eV": {"ωB97M-V": 0.21, "ωB97M(2)": 1.94}}}, "doses": [{"dose": "CoCp2", "sum": "CoCp2(g) + 2 CCHCC* → Co(s) + 2 CpH(g) + 8 C*", "steps": [{"step": "CoCp2(g) → CoCp2*", "rev-vdW-DF2": [-1.39, 0.0, 3.8, 3.7, 3.7], "r²SCAN+rVV10": [-1.31, 0.0, 3.8, 3.7, 3.7], "optB88-vdW": [-1.42, 0.0, 3.8, 3.7, 3.7], "RPBE": [-0.11, 0.0, -0.6, -0.5, -0.4]}, {"step": "CoCp2* → Co(cyclo[CCHCHCHCH])(Cp)* + H*", "rev-vdW-DF2": [-1.62, 0.27, 11.1, 11.3, 11.5], "r²SCAN+rVV10": [-1.8, 0.34, 10.3, 10.6, 10.9], "optB88-vdW": [-1.44, 0.4, 9.7, 10.2, 10.5], "RPBE": [-0.49, 0.69, 6.6, 7.6, 8.3], "bonds_at_the_saddle": "C–H 1.52 Å", "log10_prefactor": 13.7}, {"step": "Co(cyclo[CCHCHCHCH])(Cp)* → Co(Cp)* + cyclo[CCHCHCHCH]*", "rev-vdW-DF2": [0.67, 0.8, 4.9, 6.3, 7.4], "r²SCAN+rVV10": [0.78, 0.78, 5.6, 7.0, 7.9], "optB88-vdW": [0.64, 0.76, 5.3, 6.7, 7.6], "RPBE": [0.47, 0.68, 6.1, 7.4, 8.3], "bonds_at_the_saddle": "Co–C 2.89 Å", "log10_prefactor": 13.3}, {"step": "Co(Cp)* → Co* + (Cp)*", "rev-vdW-DF2": [0.11, 0.52, 7.3, 8.1, 8.6], "r²SCAN+rVV10": [0.1, 0.55, 7.0, 7.9, 8.5], "optB88-vdW": [0.24, 0.66, 5.8, 6.9, 7.6], "RPBE": [0.72, 1.23, -0.3, 1.8, 3.3], "bonds_at_the_saddle": "Co–C 2.63 Å", "log10_prefactor": 12.6}, {"step": "CCHCC* → CHC* + C2*", "times": "2", "rev-vdW-DF2": [0.23, 1.18, 1.1, 3.3, 4.8], "r²SCAN+rVV10": [0.07, 1.17, 1.2, 3.4, 4.9], "optB88-vdW": [0.24, 1.2, 0.9, 3.1, 4.6], "RPBE": [0.28, 1.25, 0.4, 2.7, 4.3], "bonds_at_the_saddle": "C–C 1.99 Å", "log10_prefactor": 13.7}, {"step": "CHC* → C2* + H*", "times": "2", "rev-vdW-DF2": [0.48, 1.22, 1.7, 3.8, 5.3], "r²SCAN+rVV10": [0.34, 1.28, 1.1, 3.3, 4.9], "optB88-vdW": [0.49, 1.25, 1.4, 3.5, 5.1], "RPBE": [0.53, 1.31, 0.8, 3.1, 4.7], "bonds_at_the_saddle": "C–H 1.69 Å", "log10_prefactor": 14.6}, {"step": "cyclo[CCHCHCHCH]* + H* → (Cp)*", "rev-vdW-DF2": [-0.62, 0.5, 8.3, 9.3, 9.9], "r²SCAN+rVV10": [-0.69, 0.68, 6.4, 7.7, 8.6], "optB88-vdW": [-0.66, 0.51, 8.2, 9.2, 9.9], "RPBE": [-0.69, 0.52, 8.1, 9.1, 9.7], "bonds_at_the_saddle": "C–H 1.81 Å", "log10_prefactor": 13.7}, {"step": "(Cp)* + H* → CpH*", "times": "2", "rev-vdW-DF2": [0.6, 0.84, 3.9, 5.5, 6.6], "r²SCAN+rVV10": [0.61, 0.91, 3.1, 4.8, 6.0], "optB88-vdW": [0.55, 0.88, 3.5, 5.1, 6.3], "RPBE": [0.48, 0.85, 3.7, 5.3, 6.5], "bonds_at_the_saddle": "C–H 1.42 Å", "log10_prefactor": 12.8}, {"step": "CpH* → CpH(g)", "times": "2", "rev-vdW-DF2": [1.7, 1.7, -0.3, 2.8, 4.9], "r²SCAN+rVV10": [1.83, 1.83, -1.7, 1.6, 3.9], "optB88-vdW": [1.56, 1.56, 1.2, 4.0, 6.0], "RPBE": [0.16, 0.16, 13.0, 13.1, 13.1], "log10_prefactor": 17.7}, {"step": "C2* → 2 C*", "times": "4", "rev-vdW-DF2": [0.29, 1.45, -2.0, 0.7, 2.5], "r²SCAN+rVV10": [1.29, 2.15, -9.4, -5.5, -2.7], "optB88-vdW": [0.31, 1.49, -2.4, 0.3, 2.2], "RPBE": [0.58, 1.64, -4.0, -1.0, 1.1], "bonds_at_the_saddle": "C–C 1.90 Å", "log10_prefactor": 13.4}, {"step": "Co* → Co(s)", "reaction_energy_eV": {"rev-vdW-DF2": -1.03, "r²SCAN+rVV10": -0.95, "optB88-vdW": -0.98, "RPBE": -0.94}}]}, {"dose": "CH3OH", "sum": "CH3OH(g) + 8 C* → 2 CCHCC* + HCHO(g)", "steps": [{"step": "CH3OH(g) → CH3OH*", "rev-vdW-DF2": [-0.57, 0.0, 5.2, 5.1, 5.1], "r²SCAN+rVV10": [-0.7, 0.0, 5.2, 5.1, 5.1], "optB88-vdW": [-0.61, 0.0, 5.2, 5.1, 5.1], "RPBE": [0.0, 0.0, 1.6, 1.8, 2.0]}, {"step": "CH3OH* → CH3O* + H*", "rev-vdW-DF2": [-0.81, 0.79, 6.4, 7.6, 8.4], "r²SCAN+rVV10": [-1.05, 0.79, 6.4, 7.6, 8.4], "optB88-vdW": [-0.78, 0.85, 5.9, 7.1, 8.0], "RPBE": [-0.53, 0.97, 4.6, 6.1, 7.1], "bonds_at_the_saddle": "O–H 1.30 Å", "log10_prefactor": 14.6}, {"step": "CH3O* → HCHO* + H*", "rev-vdW-DF2": [0.34, 0.9, 4.8, 6.2, 7.2], "r²SCAN+rVV10": [0.46, 0.94, 4.4, 5.9, 6.9], "optB88-vdW": [0.48, 1.0, 3.7, 5.3, 6.5], "RPBE": [0.56, 1.06, 3.1, 4.8, 6.0], "bonds_at_the_saddle": "C–H 1.54 Å", "log10_prefactor": 14.1}, {"step": "HCHO* → HCHO(g)", "rev-vdW-DF2": [1.11, 1.11, 5.7, 7.7, 9.0], "r²SCAN+rVV10": [1.34, 1.34, 3.2, 5.6, 7.3], "optB88-vdW": [1.03, 1.03, 6.6, 8.4, 9.6], "RPBE": [0.25, 0.25, 13.0, 13.1, 13.1], "log10_prefactor": 17.4}, {"step": "2 C* → C2*", "times": "4", "rev-vdW-DF2": [-0.29, 1.16, 1.1, 3.2, 4.8], "r²SCAN+rVV10": [-1.29, 0.87, 4.3, 5.9, 7.0], "optB88-vdW": [-0.31, 1.18, 0.9, 3.1, 4.6], "RPBE": [-0.58, 1.06, 2.2, 4.2, 5.5], "bonds_at_the_saddle": "C–C 1.90 Å", "log10_prefactor": 13.5}, {"step": "C2* + H* → CHC*", "times": "2", "rev-vdW-DF2": [-0.48, 0.74, 5.9, 7.3, 8.3], "r²SCAN+rVV10": [-0.34, 0.94, 3.8, 5.6, 6.8], "optB88-vdW": [-0.49, 0.76, 5.7, 7.1, 8.1], "RPBE": [-0.53, 0.78, 5.5, 7.0, 8.0], "bonds_at_the_saddle": "C–H 1.69 Å", "log10_prefactor": 13.9}, {"step": "CHC* + C2* → CCHCC*", "times": "2", "rev-vdW-DF2": [-0.23, 0.95, 2.9, 4.7, 5.9], "r²SCAN+rVV10": [-0.07, 1.1, 1.3, 3.3, 4.8], "optB88-vdW": [-0.24, 0.97, 2.7, 4.5, 5.8], "RPBE": [-0.28, 0.98, 2.6, 4.4, 5.7], "bonds_at_the_saddle": "C–C 1.99 Å", "log10_prefactor": 13.0}]}]}, "competing_reactions": {"fastest_steps_of_each_reactant_and_ligand": {"CoCp2*": [{"step": "CoCp2* → Co(cyclo[CCHCHCHCH])(Cp)* + H*", "values": "as above"}, {"step": "CoCp2* → CoCp2(g)", "rev-vdW-DF2": [1.39, 1.39, 3.7, 6.0, 7.7], "r²SCAN+rVV10": [1.31, 1.31, 4.5, 6.7, 8.3], "optB88-vdW": [1.42, 1.42, 3.4, 5.8, 7.4], "RPBE": [0.11, 0.11, 13.0, 13.1, 13.1], "log10_prefactor": 18.3}, {"step": "CoCp2* → Co(Cp)* + (Cp)*", "rev-vdW-DF2": [-1.57, 1.0, 3.2, 4.7, 5.8], "r²SCAN+rVV10": [-1.7, 0.91, 4.0, 5.4, 6.5], "optB88-vdW": [-1.46, 1.12, 1.8, 3.6, 4.9], "RPBE": [-0.71, 1.58, -3.0, -0.4, 1.5], "bonds_at_the_saddle": "Co–C 2.00 Å", "log10_prefactor": 13.5}], "CH3OH*": [{"step": "CH3OH* → CH3OH(g)", "rev-vdW-DF2": [0.57, 0.57, 10.5, 11.3, 11.9], "r²SCAN+rVV10": [0.7, 0.7, 9.1, 10.2, 10.9], "optB88-vdW": [0.61, 0.61, 10.0, 11.0, 11.6], "RPBE": [0.0, 0.0, 13.0, 13.1, 13.1], "log10_prefactor": 16.4}, {"step": "CH3OH* → CH3O* + H*", "values": "as above"}, {"step": "CH3OH* → CH2OH* + H*", "rev-vdW-DF2": [0.03, 0.86, 4.4, 5.7, 6.7], "r²SCAN+rVV10": [-0.05, 0.94, 3.6, 5.0, 6.1], "optB88-vdW": [0.16, 0.97, 3.3, 4.8, 5.9], "RPBE": [0.41, 1.14, 1.5, 3.3, 4.6], "bonds_at_the_saddle": "C–H 1.52 Å", "log10_prefactor": 13.3}], "(Cp)*": [{"step": "(Cp)* → CHCHCHCHCH*", "rev-vdW-DF2": [0.26, 0.79, 4.8, 6.2, 7.1], "r²SCAN+rVV10": [0.16, 0.94, 3.3, 4.9, 6.0], "optB88-vdW": [0.36, 0.86, 4.1, 5.6, 6.6], "RPBE": [0.47, 0.93, 3.3, 4.9, 6.1], "bonds_at_the_saddle": "C–C 2.02 Å", "log10_prefactor": 13.1}, {"step": "(Cp)* → cyclo[CCHCHCHCH]* + H*", "rev-vdW-DF2": [0.62, 1.12, 3.0, 4.9, 6.2], "r²SCAN+rVV10": [0.69, 1.36, 0.4, 2.7, 4.4], "optB88-vdW": [0.66, 1.16, 2.5, 4.5, 5.8], "RPBE": [0.69, 1.21, 2.0, 4.0, 5.5], "bonds_at_the_saddle": "C–H 1.81 Å", "log10_prefactor": 14.7}]}, "the_precursor_alone": {"about": "One dose and purge of the precursor on the clean face at 400 °C, in rev-vdW-DF2's simulation.", "gases_given_off_less_taken_up_per_nm2": {"H2(g)": 6.7, "CoCp2(g)": -1.6, "C2H2(g)": 0.017}, "left_on_each_nm2": {"C*": 4.5, "CCHCC*": 3.0}, "one_of_its_routes": "CoCp2(g) → Co(s) + 2 CCHCC* + 4 H2(g) + 2 C*", "steps": [{"step": "CoCp2(g) → CoCp2*", "values": "as above"}, {"step": "CoCp2* → Co(cyclo[CCHCHCHCH])(Cp)* + H*", "values": "as above"}, {"step": "Co(cyclo[CCHCHCHCH])(Cp)* → Co(Cp)* + cyclo[CCHCHCHCH]*", "values": "as above"}, {"step": "Co(Cp)* → Co* + (Cp)*", "values": "as above"}, {"step": "(Cp)* → CHCHCHCHCH*", "values": "as above"}, {"step": "cyclo[CCHCHCHCH]* → CHCHCHCHC*", "rev-vdW-DF2": [-0.53, 0.38, 8.8, 9.4, 9.9], "r²SCAN+rVV10": [-0.41, 0.42, 8.3, 9.0, 9.5], "optB88-vdW": [-0.5, 0.46, 7.9, 8.7, 9.3], "RPBE": [-0.4, 0.49, 7.5, 8.4, 9.0], "bonds_at_the_saddle": "C–C 1.86 Å", "log10_prefactor": 12.7}, {"step": "CHCHCHCHCH* → CHCHCHCHC* + H*", "rev-vdW-DF2": [-0.18, 0.32, 10.5, 11.0, 11.4], "r²SCAN+rVV10": [0.11, 0.69, 6.6, 7.8, 8.6], "optB88-vdW": [-0.21, 0.32, 10.5, 11.0, 11.4], "RPBE": [-0.18, 0.37, 10.0, 10.6, 11.0], "bonds_at_the_saddle": "C–H 1.63 Å", "log10_prefactor": 13.9}, {"step": "CHCHCHCHC* → CCHCHCHC* + H*", "times": "2", "rev-vdW-DF2": [-0.33, 0.26, 11.5, 11.9, 12.1], "r²SCAN+rVV10": [-0.3, 0.42, 9.8, 10.4, 10.9], "optB88-vdW": [-0.4, 0.25, 11.6, 11.9, 12.2], "RPBE": [-0.6, 0.25, 11.6, 11.9, 12.1], "bonds_at_the_saddle": "C–H 1.60 Å", "log10_prefactor": 14.1}, {"step": "CCHCHCHC* → CCHCCHC* + H*", "times": "2", "rev-vdW-DF2": [0.49, 0.98, 3.8, 5.4, 6.5], "r²SCAN+rVV10": [0.73, 1.3, 0.4, 2.6, 4.1], "optB88-vdW": [0.69, 1.2, 1.5, 3.5, 4.8], "RPBE": [1.01, 1.53, -2.0, 0.6, 2.4], "bonds_at_the_saddle": "C–H 1.63 Å", "log10_prefactor": 14.0}, {"step": "CCHCCHC* → CCHC* + CHC*", "times": "2", "rev-vdW-DF2": [0.32, 1.21, 1.0, 3.2, 4.7], "r²SCAN+rVV10": [0.24, 1.17, 1.5, 3.6, 5.1], "optB88-vdW": [0.35, 1.25, 0.6, 2.9, 4.5], "RPBE": [0.33, 1.27, 0.4, 2.7, 4.3], "bonds_at_the_saddle": "C–C 2.08 Å", "log10_prefactor": 13.8}, {"step": "CCHC* → CHC* + C*", "times": "2", "rev-vdW-DF2": [0.11, 1.08, 2.3, 4.3, 5.6], "r²SCAN+rVV10": [0.18, 1.13, 1.8, 3.8, 5.3], "optB88-vdW": [0.13, 1.1, 2.1, 4.1, 5.5], "RPBE": [0.26, 1.2, 1.0, 3.2, 4.7], "bonds_at_the_saddle": "C–C 2.02 Å", "log10_prefactor": 13.7}, {"step": "CHC* → C2* + H*", "times": "2", "values": "as above"}, {"step": "CHC* + C2* → CCHCC*", "times": "2", "values": "as above"}, {"step": "2 H* → H2*, with no saddle by assumption", "times": "4", "note": "Many starts of H2* fell apart as they relaxed on the learned potential PET-MAD, so the simulation lets it split and rejoin with no saddle, beside any path that has one. DFT didn't test that.", "reaction_energy_eV": {"rev-vdW-DF2": 0.81, "r²SCAN+rVV10": 0.94, "optB88-vdW": 0.78, "RPBE": 0.78}}, {"step": "H2* → H2(g)", "times": "4", "rev-vdW-DF2": [0.29, 0.29, 11.6, 12.0, 12.3], "r²SCAN+rVV10": [0.34, 0.34, 11.0, 11.6, 11.9], "optB88-vdW": [0.22, 0.22, 12.4, 12.7, 12.9], "RPBE": [0.02, 0.02, 13.0, 13.1, 13.1], "log10_prefactor": 14.6}, {"step": "Co* → Co(s)", "values": "as above"}]}, "by_thermodynamics": {"about": "Each reactant's most favourable overall reaction by itself or with the film, whatever its rate, among the calculated solids and this network's gases, by rev-vdW-DF2's free energy at 300 °C.", "CoCp2": {"reaction": "CoCp2(g) → Co(s) + 15/2 C(s) + 5/2 CH4(g)", "electronic energy, and free energy at 200, 300 and 400 °C with each gas at 1 bar, in eV": {"rev-vdW-DF2": [-4.98, -5.65, -5.78, -5.89], "r²SCAN+rVV10": [-5.1, -5.76, -5.89, -6.0], "optB88-vdW": [-5.12, -5.78, -5.91, -6.03], "RPBE": [-3.95, -4.61, -4.74, -4.86]}, "agreement": "The functionals agree on the sign at 300 °C, where they differ by up to 1.17 eV, or 21% of its mean size."}, "CH3OH": {"reaction": "CH3OH(g) → 1/4 CO2(g) + 3/4 CH4(g) + 1/2 H2O(g)", "electronic energy, and free energy at 200, 300 and 400 °C with each gas at 1 bar, in eV": {"rev-vdW-DF2": [-0.68, -0.99, -1.04, -1.09], "r²SCAN+rVV10": [-0.7, -1.01, -1.06, -1.11], "optB88-vdW": [-0.68, -0.99, -1.04, -1.1], "RPBE": [-0.78, -1.09, -1.15, -1.2]}, "agreement": "The functionals agree on the sign at 300 °C, where they differ by up to 0.11 eV, or 10% of its mean size."}}, "decomposition_in_the_gas": {"method": "Single points in Gaussian bases in our DFT code, on PBE0-D3(BJ) structures, for the single steps that a search with the learned potential OrbMol-v2 found likeliest. Saddles have transition-state theory's rates, and bonds that break without one a ceiling, from rejoining at every collision. The rates are for 10 Pa of the vapour in 100 Pa of N2, and are forward ones alone, so less is lost where the products rejoin. Surfaces, chains and routes of several steps aren't counted, and can be far faster. Against 5 measured rates of silanes' and aluminium alkyls' eliminations at high pressure, the rates were off by a mean factor of 18.1 in ωB97M-V, 19.8 in PBE0-D3(BJ) and 86.0 in r²SCAN-D4. As free-energy barriers, in ωB97M-V, 8 differences between them of over 0.2 eV (0.68 on average) were 29% off, and 100% had the right sign. So ωB97M-V missed our pass mark (tenfold, with differences under 50% off and 85% right in sign). No transition metal's rate was checked, nor the slowing at low pressure. These rates aren't in the simulation.", "CoCp2": {"fastest_at_400_°C": "CoCp2 → CoCp + Cp", "doubts": ["Some of these results are doubtful; see the notes after them."], "log10 of a ceiling on the calculated channels' forward rate per second at 200, 300 and 400 °C": {"ωB97M-V": [-18.3, -11.6, -6.9], "PBE0-D3(BJ)": [-18.1, -11.4, -6.7], "r²SCAN-D4": [-22.8, -15.3, -10.0], "ωB97M(2)": [-30.3, -21.5, -15.3], "CCSD(T)": [-26.1, -18.1, -12.4]}, "notes_on_the_results": {"doubts": ["ωB97M-V's energy of CoCp2 → CoCp + Cp is 71 kJ/mol below CCSD(T)'s 435 (both electronic), so the main value is unsure.", "The energy of CoCp2 → CoCp + Cp by ωB97M(2) lies 68 kJ/mol outside the other functionals' 361 to 404 (all electronic). Either side may be wrong."]}}, "CH3OH": {"fastest_at_400_°C": "CH3OH → CH3 + OH", "log10 of a ceiling on the calculated channels' forward rate per second at 200, 300 and 400 °C": {"ωB97M-V": [-27.2, -20.1, -15.0], "PBE0-D3(BJ)": [-26.3, -19.3, -14.4], "r²SCAN-D4": [-24.5, -17.9, -13.2], "ωB97M(2)": [-27.5, -20.3, -15.2], "CCSD(T)": [-26.8, -19.7, -14.8]}}}}, "simulated_growth": {"about": "Simulated every 25 °C. Growth is the metal's atoms a nm² in the last cycle, and counts from 0.15. It's unlimited, as in chemical vapour deposition, if it's over 30 or if a dose of the precursor by itself still deposits over a quarter as much after 200 to 1,900 s of it, on the shared steps, which lack any traps or routes that this cycle's add. That deposit may then still be changing, by tenfold or more. What one reactant deposits otherwise is named at about that share, and etching is a net loss of the metal. Such rates assume an endless supply of gas. Self-limited growth needn't be saturated, since the cycle may clear the residues that stop a reactant by itself. A window is where growth is self-limited, the metal's share of the deposit is within 9 at.% of the film's, the precursor doesn't go on depositing with its residues, and no foreign solid is named. One is named only if it's favoured at the end of every dose (in unlimited growth, of the precursor's), among the elements and the incomplete set of compounds, nearly all binary, that were calculated. The face also has to hold over one atom a nm² of each of its foreign elements, even if only in whole ligands, so a solid may be favoured within a window too. Of several, the one that gains most for each of its atoms is named, though another may be more stable. All four functionals put every checked deposition from a halide, a carbonyl or RuO4 too far uphill, by about half of its enthalpy's mean size, so a lack of growth, or etching, may be false even where they agree.", "doubt": "With no Hubbard U, rev-vdW-DF2 forms CoO from its elements with a static energy of -1.58 eV, 32% less in size than r²SCAN+rVV10's -2.33, so it may miss an oxide. The precursor's carbon has no sink in the model's main runs, so any that stays shuts the face, and limits the growth by assumption. A lack of deposition by the precursor alone, or a window's upper end, is therefore no sign that it's stable. In the other limit, if its carbon can also become graphite with no barrier, which may be too easy, the precursor alone first goes on depositing at 200 °C in rev-vdW-DF2. Only bare C atoms and chains become graphite, so any other fragments can jam the face, and delay that by over 100 K. Near or below the simulated amounts of C*, DFT's layers rebuild the face or react, so their saturation is unsure, and a real face may go on reacting.", "rev-vdW-DF2": {"outcomes": {"50 to 650 °C": "no growth of Co, with solid C favoured"}, "°C": [100, 150, 200, 250, 300, 350, 400], "Co in a cycle": [0, 0, 0, 0, 0, 0, 0], "Co from the precursor alone, with no sink for its carbon": [0.0098, 0, 0, 0, 0, 0, 0], "Co from the precursor alone, if its residues can form solids, and its carbon graphite, with no barrier": [0.0098, 0, 0.82, 2.5, 12, 330, 4500], "C left in broken ligands by its first dose": [10, 15, 16, 16, 16, 16, 16], "at_400_°C_where_the_cycles_give_no_growth": {"left_on_each_nm2": {"C*": 6.7, "CCHCC*": 2.3}}}, "r²SCAN+rVV10": {"outcomes": {"50 to 650 °C": "no growth of Co, with solid C favoured"}, "°C": [100, 150, 200, 250, 300, 350, 400], "Co in a cycle": [0, 0, 0, 0, 0, 0, 0], "Co from the precursor alone, with no sink for its carbon": [0, 0.0078, 0, 0, 0, 0, 0], "Co from the precursor alone, if its residues can form solids, and its carbon graphite, with no barrier": [0, 0.0078, 0, 0.51, 3.3, 38, 400], "C left in broken ligands by its first dose": [9.5, 11, 16, 16, 16, 17, 17], "at_400_°C_where_the_cycles_give_no_growth": {"left_on_each_nm2": {"CCHCC*": 4.3, "C*": 0.099}, "most_limiting_step": "C2H2* → C2H2(g), in the dose and purge of CH3OH. Its barrier on the bare face is 3.12 eV. Made ten times faster both ways, it raises the growth a few cycles later from 6.3e-05 to 0.00037, the most of 27 tried that pile up no residue. Over the last 20 of 200 more cycles the mean growth is 0.00046 with that haste, and 6.3e-05 without."}}, "optB88-vdW": {"outcomes": {"50 to 650 °C": "no growth of Co, with solid C favoured"}, "°C": [100, 150, 200, 250, 300, 350, 400], "Co in a cycle": [0, 0, 0, 0, 0, 0, 0], "Co from the precursor alone, with no sink for its carbon": [0, 0, 0, 0, 0, 0, 0], "Co from the precursor alone, if its residues can form solids, and its carbon graphite, with no barrier": [0, 0, 0, 1.4, 4.7, 63, 670], "C left in broken ligands by its first dose": [11, 16, 16, 16, 16, 16, 16], "at_400_°C_where_the_cycles_give_no_growth": {"left_on_each_nm2": {"C*": 4.9, "CCHCC*": 2.8}}}, "RPBE": {"outcomes": {"50 to 550 °C": "no growth of Co", "575 to 650 °C": "no growth of Co, with solid C favoured"}, "°C": [100, 150, 200, 250, 300, 350, 400], "Co in a cycle": [0, 0, 0, 0, 0, 0, 0], "Co from the precursor alone, with no sink for its carbon": [0, 0, 0, 0, 0, 0, 0], "Co from the precursor alone, if its residues can form solids, and its carbon graphite, with no barrier": [0, 0, 0, 0, 0, 0, 0], "C left in broken ligands by its first dose": [0, 0, 0, 0, 0, 0, 0], "at_400_°C_where_the_cycles_give_no_growth": {"left_on_each_nm2": {"C*": 0.13}, "most_limiting_step": "CoCp2* → Co(cyclo[CCHCHCHCH])(Cp)* + H*, in the dose and purge of CoCp2. Its barrier on the bare face is 0.69 eV. Made ten times faster both ways, it raises the growth a few cycles later from 0.00016 to 0.0016, the most of 28 tried that pile up no residue. Over the last 20 of 200 more cycles the mean growth is 0.00077 with that haste, and 0.00015 without."}}, "rev-vdW-DF2, if every adsorbate crowds every other": {"50 to 650 °C": "no growth of Co, with solid C favoured"}}, "one_simulated_cycle": {"about": "Cycle 100 of rev-vdW-DF2's simulation at 400 °C, on each nm². Only the largest amounts are given.", "doses": [{"dose": "CoCp2", "gases_given_off_less_taken_up": {}, "left_after_its_purge": {"C*": 6.7, "CCHCC*": 2.3}}, {"dose": "CH3OH", "gases_given_off_less_taken_up": {}, "left_after_its_purge": {"C*": 6.7, "CCHCC*": 2.3}}]}, "simulated_window_up_to_400_°C": {"rev-vdW-DF2": "none", "r²SCAN+rVV10": "none", "optB88-vdW": "none", "RPBE": "none", "agreement": "No functional has one.", "rev-vdW-DF2, if every adsorbate crowds every other": "none"}}